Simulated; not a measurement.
{"formula": "BaTiO3", "space_group": "P4mm", "property": "point defect", "of": {"defect": "S on O's site", "site": ["O", "1b", 0.5, 0.5, 0.0391]}, "method": {"name": "HSE06 supercell at one k-point, with the atoms relaxed from where r²SCAN left them after a search in PBEsol, and corrected for its size, with r²SCAN's changes of energy in a larger supercell of 130 atoms", "program": "VASP 6.6.1, with our DFT code for the band gap and the permittivities, and pydefect 0.10.1 for the correction", "known_error": "This sort of defect wasn't checked systematically, but donors' levels deeper than 0.1 eV were 0.3 eV from measured ones on average, and anion vacancies' 0.5 eV; those tests had no larger supercell and no relaxation in the hybrid. This method failed a later check on impurities of many sorts, though it would have passed without the cases in Ge. It missed 11 of 52 measured levels, and we allowed at most a fifth. With each missed one put at a band edge, it was off by 17% of the gap on average, and a guess of mid-gap by 24%. That leaves out 54 more, which it hadn't settled or hadn't been run for. Of the 33 in hosts other than Ge it missed 2, and was off by 9%, against that guess's 24%."}, "notes": ["No charge more positive than +4 was calculated, though it may reach one, so a level may be missing. An electron that might trap itself beside it wasn't sought. Only the nearest neighbours are listed, so longer bonds may be left out. An element's sites are numbered in the order in which the structure lists them.", "In such a compound of Ti, HSE06's gap may be too wide as well as too narrow, and the levels' depths err with it.", "The remaining notes are on the crystal's structure and ground state.", "The gap in r²SCAN is typically 20 to 30% too narrow, by our tests."], "caution": "Some of these results are doubtful; see the notes after them.", "values": {"host_band_gap_eV": 3.35, "stable_charges": null, "transition_levels": [{"charges": "+2/0", "above_valence_band_eV": 1.35, "below_conduction_band_eV": 2.01}]}, "structure": {"cell": {"a": 3.972, "c": 4.113}, "sites": [["Ba", "1a", 0, 0, 0], ["Ti", "1b", 0.5, 0.5, 0.4819], ["O", "1b", 0.5, 0.5, 0.0391], ["O", "2c", 0.5, 0, 0.5222]], "relaxed_in": "r²SCAN", "starting_structure": "a measured one from the Crystallography Open Database"}, "ground_state": {"method": "r²SCAN", "program": "our DFT code", "energy_above_hull_meV_per_atom": 0, "magnetic_order": "none"}, "notes_on_the_results": {"notes": ["By its imaginary polar vibration the perfect crystal would distort at 0 K, and these numbers are for the undistorted form.", "Charges from +4 to −2 were calculated, in a supercell of 60 atoms whose images lie 9.8 Å apart. There, at one mean-value k-point, away from Γ, VASP relaxed 52 defect structures with PBEsol, and then, with r²SCAN, the best at each charge that the defect held. A relaxation stops, often at its first step in the second functional, once it is predicted to gain under 4 meV more in the first or 8 meV in the second, and that gain is counted. One that runs out of steps may have up to 50 meV left. The size correction (after Kumagai and Oba) uses a static permittivity taken as 21 to over 200 by axis. In our DFT code's perturbation theory with r²SCAN a polar vibration is imaginary, at 129i cm⁻¹, so the crystal has no static permittivity of its own, and that vibration is taken as real and very soft. Each of two sites of O had its own search through the charges. The numbers here are for the site O1, on which the defect costs least in r²SCAN, to within 0.1 eV, in mid-gap.", "VASP then relaxed the perfect cell and five of the defect's structures in HSE06, on the same lattice. The perfect cell's atoms moved by up to 0.02 Å, which gained 0.09 eV, and the defect's structures were given the same moves beforehand. The valence-band top is the perfect cell's highest level, moved by r²SCAN's step from its k-point to the true top. The gap of 3.35 eV is HSE06's by our DFT code on r²SCAN's structure, plus the 0.04 eV by which relaxing widened it at the cell's k-point.", "A charge of +4 isn't counted, since its last carriers may belong to the host, and stay near the defect only in so small a cell. But it may be a real state of the defect.", "With r²SCAN, VASP also relaxed the states that are stable or nearly so in a larger supercell, of 130 atoms whose images lie 12.6 Å apart, and corrected them likewise. That changed their energies by −0.14 eV at +3, −0.12 eV at +2, 0.00 eV at +1 and +0.01 eV at 0. HSE06 wasn't run in that cell, and its energies at those charges are given the same changes.", "As the Fermi level rises through the gap, the defect's charge seems to go from +4 to +2, then 0. (+4/+2) isn't settled, and came out 1.12 eV above the valence-band top and 2.24 eV below the conduction-band bottom. It takes more than one electron at once (negative U), and there the charge +3 lies 0.59 eV higher. (+2/0) lies 1.35 eV above the valence-band top and 2.01 eV below the conduction-band bottom. It takes more than one electron at once (negative U), and there the charge +1 lies 0.57 eV higher. No negative state was found to be stable in the gap.", "Counting from the valence-band top, the study from r²SCAN's energies, in HSE06's gap of 3.31 eV on r²SCAN's structure, has (+3/+2) at 0.67 eV; (+2/0) at 1.25 eV.", "At a charge of 0, it has 2 Ti at 2.27 to 2.35 Å and 4 Ba at 2.87 to 2.93 Å, where O had 2 Ti at 1.79 to 2.33 Å and 4 Ba at 2.82 Å. At a charge of +2, it has 1 O at 1.68 Å, where O had 1 Ti at 1.79 Å (of which 1 Ti is now 2.30 Å away), and one O atom has moved 1.0 Å towards the defect's site. At a charge of +4, it has 2 O at 1.57 Å, where O had 1 Ti at 1.79 Å (of which 1 Ti is now 2.38 Å away), and 2 O atoms have moved 1.2 to 1.3 Å towards the defect's site.", "The defect's own relaxation in HSE06 gained 2.52 eV at +4, 0.07 eV at +3, 0.05 eV at +2, 0.06 eV at +1 and 0.12 eV at 0.", "The levels on the other site are only for information, and are from r²SCAN's energies in the first supercell, counted from HSE06's valence-band top. On O2 it costs 0.23 eV more in mid-gap, and has (+4/+2) at 1.18 eV; (+2/0) at 1.28 eV.", "Another form of this crystal is 2 meV per atom lower, so this one may be unstable to a distortion that this supercell can't hold.", "This defect has no settled list of stable charges in HSE06 or DD-RSH-CAM, so the functionals aren't compared on those, or on whether it has donor or acceptor levels. The one level that can be compared is (+2/0): r²SCAN, HSE06 and DD-RSH-CAM put it 38%, 40% and 44% of the way up their gaps, and differ by 6% of the gap. These results aren't independent: each hybrid starts from r²SCAN's structures and spins and tries no other charge, and r²SCAN takes HSE06's band edges."]}, "run_times": {"this_property": ["Our DFT code, r²SCAN single point (5 atoms, 128 k-points): 5 s on 4 vCPUs (AMD EPYC).", "Our DFT code, HSE06 single point (5 atoms, 128 k-points): 11 s on 16 vCPUs (AMD EPYC).", "Our DFT code, r²SCAN single point with band energies (5 atoms, 250 k-points, bands at 4 k-points): 5 s on 4 vCPUs (AMD EPYC).", "Our DFT code, r²SCAN DFPT Γ-point phonons, permittivity and Born charges with their ground state (5 atoms, 250 k-points, further k-points of its own for the field's response): 31 s on 4 vCPUs (Intel Xeon).", "pydefect, finite-size charge corrections, 61 runs: 2 to 6 s each on 4 vCPUs, summing to 3.0 min.", "Its runs, timed or not, include those on the perfect crystal, and the semilocal search for the defect's structures."]}}